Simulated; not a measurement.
{"formula": "YAuS2", "space_group": "R-3m", "property": "Bader charges", "method": {"name": "r²SCAN+rVV10, with Bader's analysis of the density", "program": "our DFT code", "known_error": "In our tests on over 100 crystals, our DFT code's and VASP's mean charges of an element differed by 0.01 e in the median, and by about 0.3 e at most, in perchlorates, where our DFT code's match a calculation with all the electrons."}, "notes": ["A Bader charge is not an oxidation state: in a salt it's usually smaller, and in an alloy it also counts how the atoms share the space.", "Our own script averages the atoms' charges, and gives any maximum of the density on a bond between two like atoms of a non-metal or metalloid to those atoms.", "The values leave out spin–orbit coupling.", "The remaining notes are on the crystal's structure and ground state.", "The gap in r²SCAN+rVV10 is typically 20 to 30% too narrow, by our tests.", "With spin–orbit coupling a gap in r²SCAN+rVV10 is usually too narrow, so it needn't be nearer the real one than the gap without."], "caution": "The crystal's structure or ground state is in some doubt; see the notes after the results.", "structure": {"cell": {"a": 4.06, "c": 22.081}, "sites": [["Y", "3a", 0, 0, 0], ["Au", "3b", 0, 0, 0.5], ["S", "6c", 0, 0, 0.3968]], "relaxed_in": "r²SCAN+rVV10", "starting_structure": "a calculated one from the Alexandria database"}, "values": {"mean_charges_e": {"Y": 2.05, "Au": 0.17, "S": -1.11}, "mean_basin_volumes_Å3": {"Y": 14.5, "Au": 32.9, "S": 28.9}}, "ground_state": {"method": "r²SCAN+rVV10", "program": "our DFT code", "energy_above_hull_meV_per_atom": 78, "magnetic_order": "none"}, "notes_on_the_results": {"notes": ["The remaining notes are on the crystal's structure and ground state.", "Another structure of this formula, one built by analogy with a form of YCuS₂, in space group Pnma, lies 37 meV per atom below the crystal."]}, "run_times": {"this_property": ["Our DFT code, r²SCAN+rVV10 single point with Bader charges (4 atoms, 400 k-points): 8 s on 4 vCPUs (AMD EPYC)."]}}